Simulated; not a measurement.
{"formula": "Na2LiScCl6", "space_group": "R3", "property": "effective masses", "method": {"name": "r²SCAN without spin–orbit coupling or phonons, as the bare bands' conductivity masses, averaged over each edge's carriers at 300 K", "program": "The DFT code and BoltzTraP2 26.3.1"}, "notes": ["A carrier's mass is the harmonic mean over directions.", "The distance to the next band is the least at one k-point, among the states within 0.1 eV of the edge.", "Coordinates of k are in the reciprocal axes of the conventional cell.", "The remaining notes are on the crystal's structure and ground state.", "The gap of a halide in r²SCAN is typically 25 to 35% too narrow, by our tests."], "caution": "Some of these results are doubtful; see the notes after them.", "structure": {"cell": {"a": 6.719, "c": 17.669}, "sites": [["Na", "3a", 0, 0, 0], ["Na", "3a", 0, 0, 0.4934], ["Li", "3a", 0, 0, 0.2086], ["Sc", "3a", 0, 0, 0.6975], ["Cl", "9b", 0.0028, 0.387, 0.4412], ["Cl", "9b", 0.0568, 0.7057, 0.2774]], "relaxed_in": "r²SCAN", "starting_structure": "a calculated one from the Alexandria database"}, "values": {"electron_mass_mₑ": 17, "electron_masses_by_direction_mₑ": {"in the ab plane": 16, "along c": 19}, "electron_density_of_states_mass_mₑ": 19, "effective_density_of_conduction_states_at_300_K_per_cm3": 2e+21, "conduction_bottom_at": "zone-boundary point k = (0.5, 0, 0.5)", "distance_to_the_next_conduction_band_eV": 0.0, "hole_mass_mₑ": 4.4, "hole_masses_by_direction_mₑ": {"in the ab plane": 6.0, "along c": 2.8}, "hole_density_of_states_mass_mₑ": 5.9, "effective_density_of_valence_states_at_300_K_per_cm3": 3.6e+20, "valence_top_at": "Γ", "distance_to_the_next_valence_band_eV": 0.01}, "ground_state": {"method": "r²SCAN", "program": "dft", "energy_above_hull_meV_per_atom": 11, "magnetic_order": "none"}, "notes_on_the_results": {"on_the_method": {"known_error": "We have no test on bands as narrow as its electrons' and holes', whose masses depend strongly on the functional, and whose real carriers often hop as small polarons."}}, "run_times": {"this_property": ["r²SCAN single point with band energies (10 atoms, 50 k-points, bands at 40 k-points): 25 s on 4 vCPUs (Intel Xeon).", "r²SCAN single point with band energies, 4 runs (10 atoms, 50 k-points): from 18 s (bands at 320 k-points) to 41 s (bands at 278 k-points) on 16 vCPUs, summing to 98 s.", "BoltzTraP2, band interpolation and Boltzmann transport (10 atoms, 10 bands, 414 irreducible k-points): 7 s on 4 vCPUs (AMD EPYC).", "Together these used 28 vCPU-minutes."]}}